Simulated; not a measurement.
{"formula": "Ba3Al2Ge2", "space_group": "Immm", "property": "vacancy", "of": {"defect": "Ge vacancy", "charge": 0}, "method": {"name": "r²SCAN supercell, relaxed in a fixed cell", "program": "dft", "known_error": "In 25 pure metals the vacancy's energy was 0.3 eV from the measured one on average and up to 1.1 eV off; no alloy or metallic compound was checked, and of magnetic compounds only two oxides, whose O vacancies were 0.3 and 0.9 eV too high."}, "notes": ["It is in a supercell of 56 atoms that repeats every 10.1 Å.", "Its cell was run without spin, so no moment was looked for.", "In the compound the chemical potential of Ge is at most its element's, and wherever it is lower, the vacancy costs less by as much."], "structure": {"cell": {"a": 4.348, "b": 5.165, "c": 20.018}, "sites": [["Ba", "2a", 0, 0, 0], ["Ba", "4j", 0.5, 0, 0.1839], ["Al", "4i", 0, 0, 0.4353], ["Ge", "4j", 0.5, 0, 0.3651]], "relaxed_in": "r²SCAN", "starting_structure": "a calculated one from the Materials Project"}, "values": {"formation_energy_with_its_atom_put_in_its_element_eV": 2.76, "the_same_with_no_atom_moved_eV": 2.83, "element_as": "Ge (space group Fd-3m)", "change_of_net_moment_muB": null}, "ground_state": {"method": "r²SCAN", "program": "dft", "energy_above_hull_meV_per_atom": 0, "magnetic_order": "none"}, "notes_on_the_results": {"notes": ["Relaxing moves the nearest atoms: 2 Al by 0.03 Å outwards.", "A learned potential (PET-OMat) gave DFT its first guess, and found no other low minimum by pushing the atoms around this vacancy."]}, "run_times": {"this_property": ["The learned potential PET-OMat, relaxations of a supercell with a vacancy (55 atoms, 1 defect position): 28 s on 16 vCPUs (Intel Xeon).", "r²SCAN relaxation in a fixed cell, 2 runs (8 k-points, 4 steps): 27 s (55 atoms) and 27 s (56 atoms) on 16 vCPUs (AMD EPYC).", "r²SCAN single point, 3 runs: from 24 s (55 atoms, 8 k-points) to 2.0 min (55 atoms, 108 k-points) on 16 vCPUs (AMD EPYC), summing to 2.9 min.", "r²SCAN single point (7 atoms, 64 k-points): 5 s on 4 vCPUs (AMD EPYC).", "Together these used 69 vCPU-minutes.", "Its runs, timed or not, include those on the perfect crystal, but not any shared ones behind its element's energy."]}}